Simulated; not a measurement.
{"material": "amorphous Si₇₃Al₂₇ oxynitride with 21% N", "nominal_atomic_percent": {"Al": 10.05, "N": 13.19, "O": 49.61, "Si": 27.16}, "how_its_cells_were_made": "The learned potential PET-MAD-S 1.6 cooled 6 melts of about 100 atoms (starting temperature 3700 to 4500 K) at 82 to 98 K/ps, with its pressure corrected to DFT's, to 45% of their starting temperature, and then to 300 K in a few ps. VASP, in r²SCAN+rVV10 without spin, then relaxed each glass's atoms and volume at 0 K. Springs kept the hot anions from pairing. So fast a quench leaves more disorder than a real glass has, and the composition may really crystallise or unmix.", "cell": "Number 4 of 6. One cell's values scatter about the glass's.", "atoms_in_the_cell": {"Al": 11, "N": 13, "O": 51, "Si": 27}, "structure": {"method": "A learned potential's quench, last relaxed in r²SCAN+rVV10 by our DFT code.", "cubic_cell_side_angstrom": 11.133, "positions_angstrom": {"Al": [[5.7, 3.27, 9.45], [9.92, 1.97, 4.34], [8.94, 0.27, 1.68], [7.97, 9.88, 6.08], [11.04, 9.11, 1.35], [1.83, 4.96, 5.66], [8.03, 7.54, 0.21], [6.88, 0.27, 10.28], [9.42, 2.22, 10.44], [5.63, 0.4, 8.0], [5.59, 6.83, 1.19]], "N": [[0.96, 8.79, 10.9], [8.88, 3.66, 0.47], [5.87, 10.15, 0.04], [2.88, 8.53, 4.43], [9.49, 10.57, 6.95], [7.11, 10.62, 8.63], [9.76, 7.94, 0.46], [4.69, 10.27, 7.04], [0.1, 6.77, 9.04], [1.8, 6.59, 6.5], [10.68, 10.91, 1.7], [2.37, 1.98, 8.66], [7.35, 10.67, 2.35]], "O": [[4.54, 7.7, 0.16], [2.58, 4.24, 2.41], [1.85, 10.48, 3.02], [9.51, 3.71, 4.17], [2.21, 0.24, 6.58], [4.65, 6.03, 2.38], [2.1, 8.42, 8.43], [0.09, 1.45, 7.44], [0.44, 9.69, 5.05], [9.59, 4.51, 9.11], [6.96, 4.01, 4.97], [4.35, 3.76, 8.5], [5.34, 8.55, 9.0], [2.24, 3.33, 11.11], [4.36, 7.44, 6.49], [0.55, 5.02, 4.49], [0.01, 2.21, 10.26], [8.74, 1.29, 3.23], [0.54, 8.26, 2.78], [7.78, 8.01, 9.66], [7.12, 5.92, 0.54], [4.41, 1.62, 6.89], [10.91, 8.3, 7.08], [5.78, 1.48, 9.41], [11.01, 5.33, 11.09], [8.41, 0.88, 11.12], [6.08, 3.59, 11.12], [1.15, 10.74, 9.01], [6.82, 8.14, 1.49], [1.89, 1.57, 1.86], [9.05, 5.93, 4.72], [3.38, 9.9, 10.18], [3.17, 5.76, 4.58], [7.06, 3.89, 8.58], [6.86, 8.62, 7.01], [3.97, 11.09, 4.57], [1.07, 4.24, 8.94], [9.04, 8.84, 5.2], [0.18, 3.44, 1.72], [8.97, 2.09, 8.49], [4.78, 9.58, 2.48], [9.19, 1.88, 5.9], [2.59, 3.59, 6.4], [4.68, 3.82, 3.79], [0.3, 1.39, 3.87], [8.9, 4.33, 6.74], [9.99, 5.54, 2.3], [6.98, 4.08, 2.39], [5.49, 8.94, 4.84], [6.23, 1.8, 3.6], [7.17, 11.11, 5.16]], "Si": [[0.99, 7.48, 7.7], [6.9, 8.95, 8.72], [5.27, 8.79, 6.46], [7.28, 0.57, 3.68], [0.82, 0.55, 2.59], [1.43, 2.87, 9.78], [4.74, 9.06, 10.45], [10.94, 7.69, 10.45], [6.19, 9.7, 1.64], [3.06, 7.21, 5.53], [1.45, 0.75, 7.92], [3.4, 2.87, 7.59], [1.78, 3.14, 1.52], [6.22, 3.4, 3.64], [3.76, 0.21, 6.15], [10.33, 9.36, 6.02], [1.35, 9.16, 3.82], [10.24, 4.47, 1.1], [8.55, 3.72, 8.17], [7.29, 4.25, 0.79], [4.23, 9.56, 4.0], [10.25, 5.23, 3.85], [1.91, 9.46, 9.68], [8.45, 4.5, 5.23], [9.69, 1.06, 7.19], [3.77, 5.0, 3.2], [11.01, 5.17, 9.46]]}}, "density": {"method": "The volume that VASP's r²SCAN+rVV10 gave after the learned potential's quench.", "known_error": "It was 4% from the measured density (root mean square) in 45 oxide glasses and dense films.", "g_per_cm3": 2.47}, "thermal_conductivity": {"method": "Calculated by the harmonic theory of Allen and Feldman, in r²SCAN+rVV10 without spin, by our plane-wave PAW DFT code. That relaxed the cell's atoms again at its volume, to 0.003 eV/Å, and found its force constants by perturbation theory, at 500 eV and Γ. They were interpolated to 4×4×4 wavevectors, with the long-ranged forces of the Born charges. A mode's diffusivity sums its couplings to the others by the heat flux, and we gave that sum's delta function a Gaussian's standard deviation of 1.5 meV, which is four spacings of the lower half of the modes. The modes have Bose–Einstein statistics, and the structure is frozen at every temperature. Anharmonicity, the long free paths of sound waves, any electrons' heat and a film's interfaces are left out.", "known_error": "It usually reads low, and it failed its check on films. For about 55 bulk oxide glasses at room temperature, it gave a median 0.8 of the measured value, and 0.65 to 1.1 for eight in ten. About a quarter of those were measured as diffusivities, which we multiplied by our own heat capacities. For 19 oxide and nitride films the median was 0.8 too, but that range was 0.5 to 1.6, and it predicted the changes between one laboratory's films no better than assuming none. In–Zn and In–Ga–Zn oxides read 0.45 to 0.75, and no oxide of Hf or Zr could be checked. Other temperatures are nearly unchecked, and the cold values can be much lower still, as Si₃N₄'s was at 100 K.", "at_300_k_w_per_m_k": 0.969, "along_x_y_and_z_at_300_k_w_per_m_k": [0.976, 0.887, 1.04], "by_temperature_w_per_m_k": {"100 K": 0.437, "150 K": 0.638, "200 K": 0.783, "250 K": 0.889, "300 K": 0.969, "400 K": 1.08, "500 K": 1.14, "600 K": 1.19}}, "dielectric_response": {"method": "Perturbation theory in r²SCAN+rVV10 by our DFT code, on a shifted 2×2×2 mesh, with the ions' part from the harmonic modes at Γ. One soft mode can dominate that part in a cell.", "known_error": "These weren't themselves checked against measurements. In 356 oxide cells both constants were a median 2% above those of a method in VASP, whose static constant erred by about 25% against measured oxides. That one was 1.6 to 1.8 times too high for five of nine films with much La or Zr, and only 0.4 to 0.6 of the four highest measured constants, those of Nb₂O₅, SrTa₂O₆, LaLuO₃ and a bismuth borate.", "electronic_dielectric_constant": 2.55, "static_dielectric_constant": 5.21, "mean_born_charges_e": {"Al": 2.61, "N": -2.0, "O": -1.71, "Si": 3.13}}, "run_times": ["r²SCAN+rVV10 relaxation, perturbation theory with a field and Allen–Feldman sums in our DFT code (102 atoms): 441 s on 16 vCPUs (AMD EPYC)."]}